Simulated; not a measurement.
{"formula": "C15H10O2", "space_group": "P-1", "property": "electric field gradients and quadrupole couplings", "method": {"name": "r²SCAN+rVV10", "program": "dft", "known_error": "In our tests on 74 crystals, 83 quadrupole couplings of various elements lay typically 10% from the measured ones, and within 25% four times in five, though small ones can be far off."}, "notes": ["The gradients are for atoms at rest. Vzz is the tensor's principal value of largest size. A coupling is the size of eQVzz/h, for the isotope's tabulated quadrupole moment Q (Stone, IAEA, INDC(NDS)-0833, 2021). A site's number counts its element's sites in the structure's order.", "Our tests had no ²H. Where water or a CH₃, NH₃ or NH₄ group turns, a measured coupling is an average, and can be far smaller.", "The remaining notes are on the crystal's structure and ground state.", "In a crystal of molecules, the gap in r²SCAN+rVV10 was typically 35 to 45% narrower than by G₀W₀ in our tests."], "caution": "Some of these results are doubtful; see the notes after them.", "structure": {"cell": {"a": 6.055, "b": 8.597, "c": 9.972, "alpha": 97.09, "beta": 92.94, "gamma": 101.29}, "sites": [["C", "2i", 0.0076, 0.451, 0.1934], ["C", "2i", 0.0459, 0.4221, 0.7059], ["C", "2i", 0.0799, 0.2161, 0.9912], ["C", "2i", 0.1292, 0.7976, 0.9543], ["C", "2i", 0.131, 0.6651, 0.3958], ["C", "2i", 0.1662, 0.6798, 0.855], ["C", "2i", 0.2185, 0.4627, 0.1401], ["C", "2i", 0.2528, 0.3462, 0.0383], ["C", "2i", 0.2631, 0.8589, 0.5611], ["C", "2i", 0.2894, 0.9973, 0.6522], ["C", "2i", 0.3357, 0.6376, 0.4403], ["C", "2i", 0.3467, 0.058, 0.2736], ["C", "2i", 0.3747, 0.1949, 0.3669], ["C", "2i", 0.4252, 0.762, 0.5483], ["C", "2i", 0.4886, 0.0367, 0.7355], ["H", "2i", 0.1091, 0.1256, 0.912], ["H", "2i", 0.1662, 0.0732, 0.6547], ["H", "2i", 0.1929, 0.0223, 0.2075], ["H", "2i", 0.2639, 0.9001, 0.9892], ["H", "2i", 0.244, 0.2644, 0.3758], ["H", "2i", 0.329, 0.6878, 0.813], ["H", "2i", 0.3547, 0.5634, 0.1762], ["H", "2i", 0.4149, 0.3577, -0.0048], ["H", "2i", 0.4149, 0.5425, 0.3991], ["H", "2i", 0.481, 0.8549, 0.1921], ["O", "2i", 0.0832, 0.7991, 0.4697], ["O", "2i", 0.2359, 0.3913, 0.7073]], "relaxed_in": "r²SCAN+rVV10", "starting_structure": "a measured one from the Crystallography Open Database"}, "values": {"sites": {"C1": {"Vzz_1e21_V_per_m2": 2.39, "asymmetry": 0.45}, "C2": {"Vzz_1e21_V_per_m2": 4.15, "asymmetry": 0.19}, "C3": {"Vzz_1e21_V_per_m2": 3.19, "asymmetry": 0.14}, "C4": {"Vzz_1e21_V_per_m2": 2.88, "asymmetry": 0.17}, "C5": {"Vzz_1e21_V_per_m2": 3.16, "asymmetry": 1.0}, "C6": {"Vzz_1e21_V_per_m2": 3.39, "asymmetry": 0.1}, "C7": {"Vzz_1e21_V_per_m2": 3.2, "asymmetry": 0.13}, "C8": {"Vzz_1e21_V_per_m2": 2.95, "asymmetry": 0.12}, "C9": {"Vzz_1e21_V_per_m2": -3.71, "asymmetry": 0.43}, "C10": {"Vzz_1e21_V_per_m2": 2.48, "asymmetry": 0.29}, "C11": {"Vzz_1e21_V_per_m2": 2.69, "asymmetry": 0.25}, "C12": {"Vzz_1e21_V_per_m2": 2.58, "asymmetry": 0.13}, "C13": {"Vzz_1e21_V_per_m2": 2.79, "asymmetry": 0.21}, "C14": {"Vzz_1e21_V_per_m2": 2.1, "asymmetry": 0.37}, "C15": {"Vzz_1e21_V_per_m2": 2.82, "asymmetry": 0.1}, "H1": {"Vzz_1e21_V_per_m2": 2.87, "asymmetry": 0.06, "isotope": "2H", "quadrupole_coupling_size_MHz": 0.198, "highest_NQR_line_MHz": 0.152}, "H2": {"Vzz_1e21_V_per_m2": 2.85, "asymmetry": 0.06, "isotope": "2H", "quadrupole_coupling_size_MHz": 0.197, "highest_NQR_line_MHz": 0.151}, "H3": {"Vzz_1e21_V_per_m2": 2.94, "asymmetry": 0.07, "isotope": "2H", "quadrupole_coupling_size_MHz": 0.203, "highest_NQR_line_MHz": 0.156}, "H4": {"Vzz_1e21_V_per_m2": 2.88, "asymmetry": 0.06, "isotope": "2H", "quadrupole_coupling_size_MHz": 0.199, "highest_NQR_line_MHz": 0.152}, "H5": {"Vzz_1e21_V_per_m2": 2.91, "asymmetry": 0.07, "isotope": "2H", "quadrupole_coupling_size_MHz": 0.201, "highest_NQR_line_MHz": 0.154}, "H6": {"Vzz_1e21_V_per_m2": 2.83, "asymmetry": 0.05, "isotope": "2H", "quadrupole_coupling_size_MHz": 0.196, "highest_NQR_line_MHz": 0.149}, "H7": {"Vzz_1e21_V_per_m2": 2.84, "asymmetry": 0.06, "isotope": "2H", "quadrupole_coupling_size_MHz": 0.196, "highest_NQR_line_MHz": 0.15}, "H8": {"Vzz_1e21_V_per_m2": 2.9, "asymmetry": 0.07, "isotope": "2H", "quadrupole_coupling_size_MHz": 0.201, "highest_NQR_line_MHz": 0.154}, "H9": {"Vzz_1e21_V_per_m2": 2.95, "asymmetry": 0.06, "isotope": "2H", "quadrupole_coupling_size_MHz": 0.204, "highest_NQR_line_MHz": 0.156}, "H10": {"Vzz_1e21_V_per_m2": 2.9, "asymmetry": 0.06, "isotope": "2H", "quadrupole_coupling_size_MHz": 0.201, "highest_NQR_line_MHz": 0.153}, "O1": {"Vzz_1e21_V_per_m2": 14.5, "asymmetry": 0.33, "Vzz_axis": "at 38° to its shortest bond (to C)", "isotope": "17O", "quadrupole_coupling_size_MHz": 8.95, "highest_NQR_line_MHz": 2.63}, "O2": {"Vzz_1e21_V_per_m2": -17.9, "asymmetry": 0.16, "Vzz_axis": "at 89° to its shortest bond (to C)", "isotope": "17O", "quadrupole_coupling_size_MHz": 11.1, "highest_NQR_line_MHz": 3.31}}}, "ground_state": {"method": "r²SCAN+rVV10", "program": "dft", "energy_above_hull_meV_per_atom": 223, "magnetic_order": "none"}, "notes_on_the_results": {"notes": ["By Löwdin's projections, O1's p orbital along the axis of Vzz holds 1.27 electrons, and the two across it 1.68 each on average; O2's p orbital along the axis of Vzz holds 1.86 electrons, and the two across it 1.44 each on average. These counts move charge from anions to cations, so they compare only between sites with like neighbours, and to about 0.03 electron. In our tests such counts followed large changes of a gradient, but not always those of about 10%.", "Where the asymmetry is near 1, Vzz's sign and axis say little."]}, "run_times": {"this_property": ["r²SCAN+rVV10 single point with electric field gradients (54 atoms, 84 k-points): 35 s on 16 vCPUs (Intel Xeon).", "r²SCAN+rVV10 single point (54 atoms, 84 k-points): 34 s on 16 vCPUs (AMD EPYC).", "Together these used 18 vCPU-minutes."]}}